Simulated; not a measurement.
{"formula": "ZnInAlO4", "space_group": "Cmcm", "property": "self-trapping of a carrier as a small polaron", "of": {"carrier": "electron"}, "method": {"name": "r²SCAN supercell at one k-point, searched from several distortions in PBEsol, with the carrier's self-interaction avoided by taking its energy from an orbital of the distorted, neutral cell and its forces from a run with a twentieth of it", "program": "VASP 6.6.1, with our DFT code for the permittivities", "known_error": "In 34 cases in oxides and halides, of which only three were free holes, it agreed with measurement on whether a carrier traps itself."}, "notes": ["A starting distortion around a single atom was calculated for In, and for no other element.", "Only a few of the crystal's bonds and sites were distorted, so a trap elsewhere isn't ruled out.", "The remaining notes are on the crystal's structure and ground state.", "The gap of an oxide of Zn, Cd, In or tetravalent Sn in r²SCAN is often half the real one."], "values": {"trapping_energy_eV": 0.0}, "structure": {"cell": {"a": 5.771, "b": 8.797, "c": 6.348}, "sites": [["Zn", "4c", 0, 0.3353, 0.25], ["In", "4a", 0, 0, 0], ["Al", "4c", 0, 0.6494, 0.25], ["O", "8f", 0, 0.2409, 0.5213], ["O", "8g", 0.2355, 0.5143, 0.25]], "relaxed_in": "r²SCAN", "starting_structure": "a calculated one from the Alexandria database"}, "ground_state": {"method": "r²SCAN", "program": "our DFT code", "energy_above_hull_meV_per_atom": 92, "magnetic_order": "none"}, "notes_on_the_results": {"notes": ["The supercell has 84 atoms, and its images lie 9.7 Å apart. In that cell, at one mean-value k-point, away from Γ, VASP relaxed two starting distortions with PBEsol, in which none bound the electron, and then the likeliest of them with r²SCAN. In r²SCAN, at that k-point, the undistorted cell's lowest empty orbital is 51% on O, 29% on In, 14% on Zn and 6% on Al, counting only what lies within spheres about the atoms, which would miss much of it if it is s-like.", "No self-trapped electron was found. From the likeliest starting structure it spread too far to count as localised in both functionals, even when the forces that it exerts on the atoms were artificially increased. So the trapping energy is given as 0. A large polaron, wider than the cell, isn't ruled out."]}, "run_times": {"this_property": ["Our DFT code, r²SCAN single point (14 atoms, 60 k-points): 17 s on 4 vCPUs (Intel Xeon).", "Our DFT code, r²SCAN DFPT Γ-point phonons, permittivity and Born charges with their ground state (14 atoms, 90 k-points, further k-points of its own for the field's response): 3.3 min on 4 vCPUs (Intel Xeon Platinum 8375C).", "pydefect, finite-size charge corrections: 2 s on 4 vCPUs (Intel Xeon)."]}}